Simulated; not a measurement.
{"formula": "Ni5ZnS", "space_group": "P4/mmm", "property": "orbital make-up of the electronic states", "method": {"name": "r²SCAN, with Löwdin's projections of the states", "program": "our DFT code", "known_error": "In our tests on 61 crystals, our DFT code and VASP agreed within 0.05 eV on a centre and 1 point on a share nine times in ten, but another choice of orbitals often changes a share by 10 to 60% of itself, and typically moves a centre by 0.1 eV, or by 0.3 for an early metal's d and 0.7 for a metal's p."}, "notes": ["Our DFT code projects the states on free atoms' orbitals, made orthogonal by Löwdin's method, and our own script averages over energy, so counts and shares are approximate.", "A shell's centre is the mean energy of the middle 80% of its filled states, over all its element's atoms, and its marks are the means around their 10% and 90% points. Its count includes its share of the bonds, so a formally empty shell has one too.", "In our tests against measurement (in arXiv:1505.05245 and arXiv:2007.11150), r²SCAN put the d states of Zn and Cd 1.6 to 3.2 eV too high.", "Energies are from the Fermi level, and states are counted down to −12 eV, or −17 for Zn 3d and S 3p. A shell may have gaps between its marks, so its centre is a mean and needn't be a level. Weight in a distant band can pull a mark far out, and the centre too.", "Densities of states are of both spins, and are converged to about 5%, except beside narrow peaks and in dips. Those at the Fermi level are averaged over about 0.1 eV, so beside a steep edge they take in its tail.", "The rest of the states lies in shells that aren't named, such as most elements' outer s, or in no orbital, as between the atoms. Most metals' empty p shells aren't projected on, so their neighbours' counts and shares take in part of that weight."], "structure": {"cell": {"a": 3.556, "c": 6.216}, "sites": [["Ni", "1a", 0, 0, 0], ["Ni", "4i", 0, 0.5, 0.2876], ["Zn", "1c", 0.5, 0.5, 0], ["S", "1b", 0, 0, 0.5]], "relaxed_in": "r²SCAN", "starting_structure": "a calculated one from the Alexandria database"}, "values": {"filled_shells": {"Ni 3d": {"electrons_per_atom": 8.9, "centre_eV": -1.98, "lower_mark_eV": -3.9, "upper_mark_eV": -0.7}, "Zn 3d": {"electrons_per_atom": 10.0, "centre_eV": -7.11, "lower_mark_eV": -7.3, "upper_mark_eV": -6.5}, "S 3p": {"electrons_per_atom": 4.6, "centre_eV": -7.29, "lower_mark_eV": -8.6, "upper_mark_eV": -3.3}}, "states_at_the_fermi_level_per_eV_per_atom": 0.26, "mean_states_per_eV_per_atom_in_ranges_from_the_fermi_level": {"−1.5 to 0 eV": 1.76, "−0.3 to 0 eV": 0.37, "0 to 0.3 eV": 0.37, "0 to 1.5 eV": 0.45}, "shares_at_the_fermi_level_percent": {"Ni 3d": 81, "S 3p": 10, "the rest": 10}, "states_at_the_fermi_level_per_eV_per_atom_of_its_element": {"Ni 3d": 0.29, "Zn 3d": 0.002, "S 3p": 0.17}}, "ground_state": {"method": "r²SCAN", "program": "our DFT code", "energy_above_hull_meV_per_atom": 59, "magnetic_order": "none"}, "notes_on_the_results": {"notes": ["Within 1.5 eV of the Fermi level the density of states, per eV and atom and averaged over about 0.1 eV, is highest (3.30) at −1.05 eV. It stays above half of that from −1.63 to −0.78 eV, which reaches beyond those 1.5 eV. Within 1.5 eV of the Fermi level it is lowest (0.24) at −0.05 eV."]}, "run_times": {"this_property": ["Our DFT code, r²SCAN single point with density of states (7 atoms, 600 k-points, 3,564-point k-mesh for the density of states): 45 s on 4 vCPUs (AMD EPYC)."]}}